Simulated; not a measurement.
{"formula": "CsBrF2", "space_group": "R-3m", "property": "effective masses", "method": {"name": "r²SCAN without spin–orbit coupling or phonons, as the bare bands' conductivity masses, averaged over each edge's carriers at 300 K", "program": "The DFT code and BoltzTraP2 26.3.1", "known_error": "We have no test on bands as narrow as its holes', whose masses depend strongly on the functional, and whose real carriers often hop as small polarons, while in our tests the electrons' masses of 12 semiconductors were 8% off HSE06's."}, "notes": ["A carrier's mass is the harmonic mean over directions.", "The distance to the next band is the least at one k-point, among the states within 0.1 eV of the edge.", "Spin–orbit coupling splits a degenerate valence top, and can make the holes' density-of-states mass lighter.", "Coordinates of k are in the reciprocal axes of the conventional cell.", "The remaining notes are on the crystal's structure and ground state.", "The gap of a halide in r²SCAN is typically 25 to 35% too narrow, by our tests."], "caution": "The crystal's structure or ground state is in some doubt; see the notes after the results.", "structure": {"cell": {"a": 4.982, "c": 17.301}, "sites": [["Cs", "3a", 0, 0, 0], ["Br", "3b", 0, 0, 0.5], ["F", "6c", 0, 0, 0.3859]], "relaxed_in": "r²SCAN", "starting_structure": "a calculated one from the Open Quantum Materials Database"}, "values": {"electron_mass_mₑ": 1.4, "electron_masses_by_direction_mₑ": {"in the ab plane": 1.8, "along c": 1.0}, "electron_density_of_states_mass_mₑ": 1.4, "effective_density_of_conduction_states_at_300_K_per_cm3": 4.1e+19, "conduction_bottom_at": "zone-boundary point k = (0, 0, 1.5)", "distance_to_the_next_conduction_band_eV": 2.63, "hole_mass_mₑ": 7.7, "hole_masses_by_direction_mₑ": {"in the ab plane": 7.8, "along c": 7.7}, "hole_density_of_states_mass_mₑ": 10, "effective_density_of_valence_states_at_300_K_per_cm3": 8.4e+20, "valence_top_at": "Γ", "distance_to_the_next_valence_band_eV": 0.0}, "ground_state": {"method": "r²SCAN", "program": "dft", "energy_above_hull_meV_per_atom": 10, "magnetic_order": "none"}, "notes_on_the_results": {"notes": ["Two bands meet at the valence top, to within 5 meV.", "The remaining notes are on the crystal's structure and ground state.", "The crystal lies 10 meV per atom above another structure of this formula, one from our own calculations in space group R-3m too but with its atoms arranged differently."]}, "run_times": {"this_property": ["r²SCAN single point with band energies, 5 runs (4 atoms, 108 k-points): from 4 s (bands at 58 k-points) to 6 s (bands at 320 k-points) on 4 vCPUs (AMD EPYC), summing to 24 s.", "BoltzTraP2, band interpolation and Boltzmann transport (4 atoms, 3 bands, 183 irreducible k-points): 5 s on 4 vCPUs (Intel Xeon).", "Together these used 1.9 vCPU-minutes."]}}